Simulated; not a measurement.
{"fragment": "cyclo[CCH(O)CHCHCH]", "formula": "C5H4O", "face": "Rh(211)", "about": "Part of a network of reactions for the thermal atomic layer deposition of Rh on itself. The slab was cut from the crystal at rev-vdW-DF2's lattice (a = 3.811 Å), and is 8.4 Å thick, with its lowest 50% of atoms held. It has (111) terraces three atoms wide, between (100) steps. In rev-vdW-DF2's tests of this slab with Cl, CO and an adatom, a finer k-mesh than the energies' moved an energy of adsorption by up to 0.02 eV (1.3%), a wider cell (where the site was the same) by 0.006 eV (0.4%), and more held layers by 0.03 eV (1.7%), where the percentages are of those energies' mean size. The clean slab has no moment in rev-vdW-DF2, but r²SCAN+rVV10 has a magnetic state that is 2 meV an atom lower, which isn't used.", "method": "Plane-wave PAW DFT. rev-vdW-DF2 made the structures and vibrations, from starts that learned potentials proposed, and r²SCAN+rVV10, optB88-vdW and RPBE are single points on those structures. optB88-vdW is close kin to rev-vdW-DF2, so their agreement shows little, and RPBE has no dispersion, so it binds large fragments too weakly. A star marks what is adsorbed. Each fragment is alone in its cell on a clean face, where a film that grows is crowded and rough. Energies are electronic, with no zero-point energy unless they say so. The slab is Rh72, with its lowest 36 atoms held, in a cell of 1.07 nm² by 25 Å, with a dipole correction. Its k-mesh is 2×2 shifted for structures and 3×3 for energies, which are extrapolated from a Gaussian smearing of 0.2 eV. Each energy had a search for lower electronic states. rev-vdW-DF2's also tested for a magnet, and the other methods have spin only where it found one. Free molecules and solids were relaxed in rev-vdW-DF2 too, in cells and meshes of their own, and each method has one cutoff for them and the slab. Atoms count as bonded within 1.22 times the sum of their covalent radii plus 0.1 Å, and hollows of different stacking aren't told apart. Wavenumbers are with the slab held still, so by the reduced mass the stretch of a bond to one of its atoms is too low, by up to about half where that atom is much the lighter.", "search": "The learned potential PET-MAD relaxed 112 starts, which were made by docking it at random sites. It then tried 96 changes to the lowest. Another learned potential relaxed 144 more starts. DFT relaxed 2 of the proposed structures.", "known_errors": ["Against 9 binding energies of H, O and small molecules on Ru, Rh and Ir, derived from measurements, the mean absolute error was 0.33 eV (29% of the mean size) in rev-vdW-DF2, 0.49 (43%) in r²SCAN+rVV10, 0.33 (29%) in optB88-vdW and 0.29 (25%) in RPBE. In rev-vdW-DF2, all of them were too strong. RPBE's error is mostly that of NH₃ and two alkanes, which it binds too weakly or not at all. In rev-vdW-DF2, 7 differences between them of over 0.2 eV (0.61 on average) were 25% off, and 100% had the right sign. So rev-vdW-DF2 missed our pass mark (0.2 eV and 25%, with differences under 50% off and 85% right in sign). Trends between faces are barely tested. No measured case had a halogen, a precursor or a large ligand, or was on Mo or a compound.", "A random 75 early fragments were searched again, about three times as hard and from another seed. In rev-vdW-DF2 that found a state over 0.1 eV lower (3% of a mean formation energy) in 6 of them, by at most 0.8 eV. The larger ones among them had had about 50 to 65 starts on PET-MAD, where later ones have 112."], "first_starts_that_became_something_else_on_PET-MAD": {"cyclo[C(O)CCHCHCH]* + H*": 16, "CHCHCHCCHO*": 3, "CCHCHCHCHO*": 3, "CCHCHCHCO* + H*": 2, "others": 6}, "formation_energy_eV": {"reaction": "H2O(g) + 5 CH4(g) → cyclo[CCH(O)CHCHCH]* + 9 H2(g)", "rev-vdW-DF2": 5.05, "r²SCAN+rVV10": 5.49, "optB88-vdW": 5.13, "RPBE": 7.6, "range": "2.55 eV, 44% of their mean size (0.44 eV without RPBE)", "signs": "agree"}, "in_rev-vdW-DF2": {"bonded": "O to 2 Rh; C to 2 Rh; C to 1 Rh (×3)", "bonds_to_the_slab_Å": {"O1–Rh(s)": [2.09, 2.11], "C4–Rh(s)": [2.02, 2.07], "C5–Rh(s)": [2.22], "C7–Rh(s)": [2.25], "C9–Rh(s)": [2.11]}, "own_bonds_Å": {"O1–C2": 1.42, "C2–C4": 1.53, "C4–C5": 1.48, "C5–C7": 1.44, "C2–C9": 1.54, "C7–C9": 1.48}, "bader_charge_e": -0.74, "bader_charges_e": {"O1": -0.95, "C2": 0.51, "C4": -0.21, "C5": -0.09, "C7": -0.1, "C9": -0.09}, "work_function_eV": {"clean": 5.15, "with_it": 4.64}, "d_band_centre_of_the_bonded_atoms_when_clean_eV": -1.78, "largest_move_of_a_slab_atom_Å": 0.24, "wavenumbers_cm-1": "141 215 249 318 325 379 449 473 561 591 685 712 754 832 874 919 942 992 1012 1021 1059 1124 1206 1250 1269 1302 2814 3003 3055 3072", "poses_and_their_eV_above_it_on_the_structures_mesh": [["O to 2 Rh; C to 2 Rh; C to 1 Rh (×3)", 0.0], ["O to 2 Rh; C to 2 Rh; C to 1 Rh (×3)", 0.31]], "structure_Å": "O1 0.00 0.00 0.73; C2 -0.65 1.11 1.33; H3 -0.87 0.80 2.38; C4 -1.96 1.56 0.67; C5 -2.14 2.97 1.12; H6 -3.10 3.37 1.45; C7 -0.86 3.48 1.52; H8 -0.73 4.31 2.21; C9 0.16 2.42 1.35; H10 1.03 2.44 2.02; Rh(s) 0.40 0.17 -1.33; Rh(s) -1.10 -1.64 0.03; Rh(s) -1.73 1.82 -1.37; Rh(s) -3.20 0.12 0.00; Rh(s) -1.42 4.32 -0.49; Rh(s) 0.76 2.74 -0.65"}, "run_times": ["a search for a fragment's poses with the learned potential PET-MAD (82 atoms): 514 s on 16 vCPUs (AMD EPYC).", "relaxations with a learned potential, and not DFT (82 atoms): 24 s on one shared H100.", "rev-vdW-DF2 relaxation of a slab, 3 runs (72 to 82 atoms): 34 to 328 s each on 16 vCPUs (AMD EPYC, Intel Xeon).", "rev-vdW-DF2 single point on a slab, with a search for lower electronic states, 3 runs (72 to 82 atoms): 25 to 769 s each on 16 vCPUs (AMD EPYC, Intel Xeon).", "r²SCAN+rVV10 single point on a slab, with a search for lower electronic states, 2 runs (72 to 82 atoms): 122 to 261 s each on 16 vCPUs (AMD EPYC, Intel Xeon).", "optB88-vdW single point on a slab, with a search for lower electronic states, 2 runs (72 to 82 atoms): 38 to 72 s each on 16 vCPUs (AMD EPYC).", "RPBE single point on a slab, with a search for lower electronic states, 2 runs (72 to 82 atoms): 29 to 127 s each on 16 vCPUs (AMD EPYC, Intel Xeon).", "rev-vdW-DF2 force constants of an adsorbate by finite differences in the DFT code, 2 runs (82 atoms): 1,185 to 1,780 s each on 16 vCPUs (Intel Xeon)."]}